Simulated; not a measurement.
{"formula": "Cu2PdGa", "space_group": "P4/mmm", "property": "relaxed structure and formation energy", "method": {"name": "r²SCAN", "program": "dft", "known_error": "On alloys and other crystals with few anions or none in our tests, it missed measured formation enthalpies by 0.05 eV per atom and volumes by 1.5% on average. Its competing phases and elements may have used any of our builds. Put on one zero, their energies agreed within 0.13 meV per atom in nine of ten, but about one magnetic run in fifty ended in another state."}, "notes": ["A learned potential took the relaxation's first steps, and DFT finished it. No distortion of lower symmetry was looked for, except any that an order of spins or orbitals brings, so the crystal may be unstable against one.", "The hull is built from a list of measured and predicted phases of these elements, in the same method. Most of those were relaxed by a learned potential and then loosely by DFT, which in a few left the potential's cell as it was.", "In our tests the cohesive energies of 22 transition metals missed by 0.4 eV per atom on average, and a compound carries its elements' errors in proportion.", "The states at the Fermi level are averaged over about 0.1 eV.", "The formation energy is relative to fcc Cu, fcc Pd (ferromagnetic in r²SCAN, unlike the real metal; the moments lower that metal by about 10 meV per Pd atom) and α-Ga.", "Our list of phases has no other structure of this formula, so none was compared."], "values": {"formation_energy_eV_per_atom": -0.286, "energy_above_hull_meV_per_atom": 42, "cohesive_energy_eV_per_atom": 3.97, "band_gap_eV": 0.0, "states_at_fermi_level_per_eV_per_atom": 0.42, "unenhanced_sommerfeld_coefficient_mJ_per_K2_per_mol_of_atoms": 0.98, "density_g_per_cm3": 9.68, "volume_Å3_per_atom": 13.01, "magnetic_order": "none", "dimensions_of_bonding": 3, "is_polar": false, "nearest_neighbours_Å": {"Cu–Cu": 2.61, "Pd–Ga": 2.61}, "neighbours": {"Cu": "4 Cu at 2.61 Å, 4 Pd at 2.66 Å and 4 Ga at 2.66 Å [cuboctahedron]", "Pd": "4 Ga at 2.61 Å and 8 Cu at 2.66 Å [cuboctahedron]", "Ga": "4 Pd at 2.61 Å and 8 Cu at 2.66 Å [cuboctahedron]"}, "shortest_distances_of_other_pairs_Å": {"Pd–Pd": 3.69, "Ga–Ga": 3.69}, "lowest_mixture_of_other_formulas": [{"formula": "PdGa", "space_group": "P2_13", "share_of_atoms": 0.5, "formation_energy_eV_per_atom": -0.656, "structure_is_from": "the Materials Project"}, {"formula": "Cu", "share_of_atoms": 0.5}], "energy_above_that_mixture_meV_per_atom": 42}, "structure": {"cell": {"a": 3.686, "c": 3.829}, "sites": [["Cu", "2e", 0, 0.5, 0.5], ["Pd", "1a", 0, 0, 0], ["Ga", "1c", 0.5, 0.5, 0]], "relaxed_in": "r²SCAN", "before_relaxation": {"source": "a calculated one, made by putting other elements into a structure from the Materials Project or the Crystallography Open Database and relaxing it with the learned potential PET-OMat", "space_group": "P4/mmm", "cell": {"a": 3.739, "c": 3.844}, "sites": [["Cu", "2e", 0, 0.5, 0.5], ["Pd", "1a", 0, 0, 0], ["Ga", "1c", 0.5, 0.5, 0]]}}, "notes_on_the_results": {"notes": ["The relaxed crystal is itself among the listed phases, one from Alexandria.", "No lower state came from starting with parallel or opposed spins."]}, "run_times": {"relaxation_and_ground_state": ["The learned potential PET-MAD, first guess at the structure, which DFT may not use (4 atoms): 13 s on 4 vCPUs (AMD EPYC).", "r²SCAN single point, 11 runs: from 4 s (4 atoms, 640 k-points, light settings) to 14 s (8 atoms, 320 k-points, spin-polarised, light settings) on 4 vCPUs (AMD EPYC), summing to 86 s.", "r²SCAN relaxation (4 atoms, 686 k-points, 4 steps): 5 s on 4 vCPUs (AMD EPYC).", "r²SCAN relaxation (4 atoms, 3,888 k-points, 6 steps): 13 s on 16 vCPUs (AMD EPYC).", "r²SCAN single point with band energies (4 atoms, 810 k-points, bands at 356 k-points): 9 s on 4 vCPUs (AMD EPYC).", "Together these used 11 vCPU-minutes."]}}